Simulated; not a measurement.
{"formula": "KHF2", "space_group": "I4/mcm", "property": "the optical frequencies, with the atoms that move in each", "method": {"name": "lattice dynamics at Γ, starting from the crystal as relaxed in RPBE", "program": "our DFT code", "run_in": "RPBE", "as_run": ["Our DFT code calculated the vibrations at Γ by perturbation theory in RPBE, for the relaxed crystal."], "in_general": "The harmonic frequencies at the zone centre of the primitive cell are calculated in the ground state's own method and magnetic order, for a metal or an insulator. They leave out the longitudinal shift, anharmonicity and the rest of the zone, so they can't show that a crystal is stable. Against 15 or more crystals' measurements, r²SCAN's and HSE06's highest frequency was typically 2 or 3% off, more if soft. Our DFT code gives the force constants, or VASP the forces on displaced atoms, from which our own scripts take them. The scripts impose the crystal's symmetry and the acoustic sum rule, and find the modes."}, "notes": ["Our DFT code calculated the vibrations at Γ by perturbation theory in RPBE, for the relaxed crystal."], "values": {"lowest_optical_vibration_at_Γ_in_cm⁻¹": 86, "highest_vibration_at_Γ_without_the_longitudinal_shift_in_cm⁻¹": 1322}, "structure": {"cell": {"a": 5.941, "c": 7.19}, "sites": [["K", "4a", 0, 0, 0.25], ["H", "4d", 0, 0.5, 0], ["F", "8h", 0.1374, 0.6374, 0]], "relaxed_in": "RPBE", "starting_structure": "a measured one from the Crystallography Open Database"}, "notes_on_the_results": {"notes": ["Optical vibrations at Γ in cm⁻¹, each with the element that has the largest share of its kinetic energy: 86 (97% F), 94 (×2, 99% K), 100 (×2, 50% F), 102 (50% K), 105 (100% F), 106 (×2, 99% F), 136 (98% K), 142 (×2, 97% F), 153 (98% F), 611 (100% F), 618 (100% F), 1217 (×2, 98% H), 1232 (98% H), 1270 (97% H), 1322 (×2, 98% H). In a polar crystal these are the transverse frequencies.", "Each element's frequency in cm⁻¹, if one of its atoms moved in every primitive cell, all in step, with the other atoms held, as a root mean square over sites and directions: K 94, H 1249 and F 302. The root mean square of all the frequencies at Γ, with the three acoustic ones as zero, is 662 cm⁻¹."]}, "run_times": {"this_calculation": ["Our DFT code, RPBE DFPT Γ-point phonons with their ground state (8 atoms, 4×4×4 k-mesh): 9 s on 4 vCPUs (AMD EPYC)."]}}